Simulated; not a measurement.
{"formula": "LaMgPt", "space_group": "Pnma", "property": "relaxed structure and formation energy", "method": {"name": "r²SCAN", "program": "our DFT code", "known_error": "On alloys and other crystals with few anions or none in our tests, it missed measured formation enthalpies by 0.05 eV per atom and volumes by 1.5% on average. Its competing phases and elements may have used any of our builds. Put on one zero, their energies agreed within 0.13 meV per atom in nine of ten, but about one magnetic run in fifty ended in another state."}, "notes": ["A learned potential took the relaxation's first steps, and DFT finished it. No distortion of lower symmetry was looked for, except any that an order of spins or orbitals brings, so the crystal may be unstable against one.", "The values with spin–orbit coupling rest on a further run, with no atom moved. All the others leave it out. In our tests on six compounds, our DFT code and VASP differed by 0.01 eV per atom on average in the coupling's effect on the formation energy.", "The hull is built from a list of measured and predicted phases of these elements, in the same method. Most of those were relaxed by a learned potential and then loosely by DFT, which in a few left the potential's cell as it was.", "In our tests the cohesive energies of 22 transition metals missed by 0.4 eV per atom on average, and a compound carries its elements' errors in proportion.", "The states at the Fermi level are averaged over about 0.1 eV.", "The formation energy is relative to double hcp La, hcp Mg and fcc Pt."], "values": {"formation_energy_eV_per_atom": -0.955, "energy_above_hull_meV_per_atom": 0, "cohesive_energy_eV_per_atom": 4.73, "band_gap_eV": 0.0, "states_at_fermi_level_per_eV_per_atom": 0.64, "unenhanced_sommerfeld_coefficient_mJ_per_K2_per_mol_of_atoms": 1.51, "density_g_per_cm3": 8.48, "volume_Å3_per_atom": 23.39, "magnetic_order": "none", "formation_energy_with_spin_orbit_eV_per_atom": -0.939, "band_gap_with_spin_orbit_eV": 0.0, "states_at_fermi_level_with_spin_orbit_per_eV_per_atom": 0.64, "dimensions_of_bonding": 3, "is_polar": false, "nearest_neighbours_Å": {"Mg–Pt": 2.81, "La–Pt": 3.08}, "neighbours": {"La": "5 Pt (1 at 3.08, 2 at 3.13 and 2 at 3.16 Å), 6 Mg at 3.37 to 3.70 Å and 4 La (2 at 3.88 and 2 at 3.90 Å)", "Mg": "4 Pt (2 at 2.81, 1 at 2.83 and 1 at 2.95 Å), 2 Mg at 3.07 Å and 6 La at 3.37 to 3.70 Å [distorted cuboctahedron]", "Pt": "4 Mg (2 at 2.81, 1 at 2.83 and 1 at 2.95 Å) and 5 La (1 at 3.08, 2 at 3.13 and 2 at 3.16 Å)"}, "lowest_mixture_of_other_formulas": [{"formula": "LaMg2Pt", "space_group": "Cmcm", "share_of_atoms": 0.667, "formation_energy_eV_per_atom": -0.753, "structure_is_by_analogy": true}, {"formula": "LaPt", "space_group": "Cmcm", "share_of_atoms": 0.333, "formation_energy_eV_per_atom": -1.273, "structure_is_from": "the Materials Project"}], "energy_above_that_mixture_meV_per_atom": -29}, "structure": {"cell": {"a": 7.381, "b": 4.34, "c": 8.763}, "sites": [["La", "4c", 0.0421, 0.25, 0.1811], ["Mg", "4c", 0.13, 0.25, 0.5587], ["Pt", "4c", 0.2543, 0.25, 0.8791]], "relaxed_in": "r²SCAN", "before_relaxation": {"source": "a calculated one from the Alexandria database", "space_group": "Pnma", "cell": {"a": 7.391, "b": 4.345, "c": 8.798}, "sites": [["La", "4c", 0.0415, 0.25, 0.1815], ["Mg", "4c", 0.1321, 0.25, 0.5593], ["Pt", "4c", 0.2532, 0.25, 0.8782]]}}, "notes_on_the_results": {"notes": ["Another structure of this formula, one built by analogy with a form of PrMgPt, in space group P-62m, lies 4 meV per atom below the crystal, which counts as a tie, and has nearly the same volume.", "No lower state came from starting with parallel or opposed spins."]}, "run_times": {"relaxation_and_ground_state": ["The learned potential PET-MAD, first guess at the structure, which DFT may not use (12 atoms): 15 s on 4 vCPUs (Intel Xeon).", "Our DFT code, r²SCAN single point, 7 runs (12 atoms): from 17 s (108 k-points, light settings) to 45 s (108 k-points, spin-polarised, light settings) on 4 vCPUs (Intel Xeon), summing to 3.5 min.", "Our DFT code, r²SCAN single point, 4 runs: from 9 s (12 atoms, 108 k-points, spin-polarised, light settings) to 24 s (24 atoms, 54 k-points, spin-polarised, light settings) on 16 vCPUs (AMD EPYC), summing to 59 s.", "Our DFT code, r²SCAN relaxation (12 atoms, 144 k-points, 5 steps): 15 s on 16 vCPUs (AMD EPYC).", "Our DFT code, r²SCAN single point with band energies (12 atoms, 168 k-points, bands at 170 k-points): 17 s on 16 vCPUs (AMD EPYC).", "Our DFT code, r²SCAN single point with density of states (12 atoms, 72 k-points, 576-point k-mesh for the density of states): 12 s on 16 vCPUs (AMD EPYC).", "Our DFT code, r²SCAN+SOC single point with density of states (12 atoms, 72 k-points, 576-point k-mesh for the density of states): 47 s on 16 vCPUs (AMD EPYC).", "Together these used 55 vCPU-minutes."]}}